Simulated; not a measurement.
{"formula": "Gd2TeS2", "space_group": "P-3m1", "property": "magnetic ground state among collinear orders", "method": {"name": "r²SCAN+rVV10", "program": "dft", "known_error": "On compounds whose moments are Gd's in our tests, it told rightly whether a magnet has a net moment or is an antiferromagnet in 74 of 88, and gave a net moment to 14 of the 68 antiferromagnets. Its competing phases and elements may have used any of our builds. Put on one zero, their energies agreed within 0.13 meV per atom in nine of ten, but about one magnetic run in fifty ended in another state."}, "notes": ["The moments are spins alone, and a site's is that within a sphere whose radius is about 0.4 of its atom's shortest bond.", "The values with spin–orbit coupling rest on a further run, with no atom moved and the spins started along c. All the others leave it out.", "The gap in r²SCAN+rVV10 is typically 20 to 30% too narrow, by our tests.", "With spin–orbit coupling a gap in r²SCAN+rVV10 is usually too narrow, so it needn't be nearer the real one than the gap without."], "caution": "Some of these results are doubtful; see the notes after them.", "structure": {"cell": {"a": 4.51, "c": 7.633}, "sites": [["Gd", "2d", "1/3", "2/3", 0.2673], ["Te", "1a", 0, 0, 0], ["S", "2d", "1/3", "2/3", 0.6347]], "relaxed_in": "r²SCAN+rVV10", "starting_structure": "a calculated one from the Open Quantum Materials Database"}, "values": {"magnetic_order": "antiferromagnetic", "kind_of_order_is_decided_in_this_method": true, "net_moment_μB_per_formula_unit": 0.0, "site_moments_μB": {"Gd": [6.97, -6.97]}, "with_spin_orbit": {"sizes_of_spin_moments_μB": {"Gd": 6.94}}, "without_it_on_the_same_k_points": {"sizes_of_spin_moments_μB": {"Gd": 6.97}}, "list_of_orders": [{"order": "the ground state's order (spins opposed in 1/3 of the Gd–Gd pairs at 4.40 Å, 1/3 at 4.84 Å and all at 6.62 Å)", "energy_meV_per_magnetic_atom": -3.4}, {"order": "spins opposed in none of the Gd–Gd pairs at 4.40 Å, all at 4.84 Å and all at 6.62 Å", "energy_meV_per_magnetic_atom": -3.3}, {"order": "spins opposed in 2/3 of the Gd–Gd pairs at 4.40 Å, 1/3 at 4.84 Å and all at 6.62 Å", "energy_meV_per_magnetic_atom": -2.9}, {"order": "spins opposed in all of the Gd–Gd pairs at 4.40 Å, all at 4.84 Å and all at 6.62 Å", "energy_meV_per_magnetic_atom": -2.6}, {"order": "parallel spins", "energy_meV_per_magnetic_atom": 0}]}, "ground_state": {"method": "r²SCAN+rVV10", "program": "dft", "energy_above_hull_meV_per_atom": 2}, "notes_on_the_results": {"notes": ["By their coarse meshes of k-points, the list's energies can be several meV off.", "Spins are opposed in 1/3 of the Gd–Gd pairs at 4.40 Å and in 2/3 at 4.51 Å. The spins form (100) layers 1.3 to 2.6 Å apart, two up and two down. The pairs that Te bridges at over 140° are Gd–Te–Gd at 6.62 Å (180°), all opposed.", "This is the lowest state found from eight collinear starts. The list's distances and energies, per Gd, are from rougher runs with fewer k-points, on the structure relaxed from parallel spins. With the full k-points, and relaxed only where that promised a gain, this state lies 3.2 meV per Gd below parallel spins. Relaxing this order promised next to no gain, so its structure is the one to which the parallel start relaxed. The list leaves out further states, from −1.6 up."]}}